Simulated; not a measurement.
{"formula": "Zr3Ni2PtAl3", "space_group": "P-62m", "property": "Bader charges", "method": {"name": "r²SCAN, with Bader's analysis of the density", "program": "our DFT code", "known_error": "In our tests on over 100 crystals, our DFT code's and VASP's mean charges of an element differed by 0.01 e in the median, and by about 0.3 e at most, in perchlorates, where our DFT code's match a calculation with all the electrons."}, "notes": ["A Bader charge is not an oxidation state: in a salt it's usually smaller, and in an alloy it also counts how the atoms share the space.", "Our own script averages the atoms' charges, and gives any maximum of the density on a bond between two like atoms of a non-metal or metalloid to those atoms.", "Electrons between the atoms, as in an electride, count as an atom's unless the density has a maximum there.", "The values leave out spin–orbit coupling."], "values": {"mean_charges_e": {"Zr": 1.52, "Ni": -2.38, "Pt": -3.79, "Al": 1.33}, "mean_basin_volumes_Å3": {"Zr": 14.6, "Ni": 22.8, "Pt": 31.8, "Al": 9.2}}, "structure": {"cell": {"a": 6.614, "c": 3.925}, "sites": [["Zr", "3f", 0.4237, 0, 0], ["Ni", "2d", "1/3", "2/3", 0.5], ["Pt", "1a", 0, 0, 0], ["Al", "3g", 0.7475, 0, 0.5]], "relaxed_in": "r²SCAN", "starting_structure": "a calculated one from the Open Quantum Materials Database"}, "ground_state": {"method": "r²SCAN", "program": "our DFT code", "energy_above_hull_meV_per_atom": 26, "magnetic_order": "none"}, "run_times": {"this_property": ["Our DFT code, r²SCAN single point with Bader charges (9 atoms, 832 k-points): 34 s on 4 vCPUs (AMD EPYC)."]}}